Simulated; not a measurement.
{"material": "amorphous P₁O₂.₁₄N₀.₂₄ on monolayer MoS₂", "family": "amorphous insulators on monolayer channels", "design": {"channel": "MoS2", "host": "P", "guest": null, "share": 0.1, "nitrogen": 0.1}, "what": "one periodic stack of amorphous P₁O₂.₁₄N₀.₂₄ and monolayer MoS₂, with two interfaces", "formula": "Mo12H8N9O83P37S24", "method": "A stack is periodic, with one perfect trigonal prismatic sheet of 12 formula units between the two faces of a film of the insulator. The film was melted and quenched alone by the learned potential PET-MAD, with every mass set to 25 u, and four hydrogens on each face, which extra anions balance (two H₂O in an oxide). Restraints kept it within 21 Å, the anions apart, and each hydrogen on an anion near its face. That potential, with D3's dispersion, laid the sheet on the film and set the stack's height. Then r²SCAN+rVV10 relaxed its atoms for up to about eight steps at Γ, and r²SCAN at one other k-point lined up the sheet and the film's middle by the potentials at their atoms. The insulator's edges are medians over 4 cells of the glass alone, which PET-MAD quenched and r²SCAN relaxed. They are from PBE0 with 1/ε∞ of exact exchange, in one snapshot of PET-MAD's zero-point and 300 K vibrations. The sheet is cut from the 2H crystal, as r²SCAN+rVV10 relaxes that. Its edges are the free sheet's in HSE06, each moved as spin–orbit coupling moves r²SCAN's. The code is our DFT code, but for the crystal, the spin–orbit shifts and the glass's ε∞, which are VASP's.", "check_against_measurements": {"summary": "This method failed its check, against 20 barriers for holes by photoemission on MoS₂ and WS₂ of one or more layers. A change of insulator was 1.31 eV off (root mean square), where 0.5 was allowed and predicting no change gives 1.28. The values were 1.0 eV off, and the worst, one each of TiO₂ and ZnO, 2.5 eV. Three changes of channel on silica were 0.95 eV off, against 0.57. Six conduction edges by internal photoemission were from 0.4 eV too low to 1.4 eV too high. These figures are from before hydrogen was tethered to the anions in the melt. The channel's gap, which the barrier for electrons subtracts, is unchecked, as are the density, the permittivity and the bonds.", "properties": {}}, "caveats": ["The barriers rest on the dipoles of the film's faces, which the potential and the assumed amount of hydrogen set, and the standard errors leave that out. The potential feels no long-range field, and nothing keeps a film unpolarised. So a stack's barriers are for the film's middle, between faces whose own can differ by 2 eV. An insulator that is grown on a sheet may meet it quite differently, and its screening of the sheet's gap isn't included.", "A stack has a gap if r²SCAN gives it over 0.3 eV at its one k-point. The others are averaged in, and the mean is unsound if they are the majority.", "By our own rule, a cell is partly crystallised if its cations' strongest Bragg peak is over half a perfect crystal's. Glassy ones have 0.15 to 0.4 of it, and some lie between.", "The hybrid's gaps of these glasses can miss those of real films by about 2 eV either way. Silica's is 9.9 eV against a measured 8.9 (Afanas'ev and Stesmans, 2000).", "The quick quench leaves defects in some films, such as molecules of water, or silicon with under four anions."], "this_stack": {"electron_barrier_ev": 0.577, "hole_barrier_ev": 6.011, "r2scan_gap_at_one_k_point_ev": 1.486}, "mean_of_all_stacks": {"electron_barrier_ev": null, "hole_barrier_ev": null, "percent_with_a_gap": 43.75}, "partly_crystallised": false, "strongest_bragg_peak_of_the_cations": 0.328, "closest_pair_across_without_hydrogen": {"atoms": "S–O", "angstrom": 2.97}, "hydrogens_on_no_anion": 0, "oxygens_with_two_or_more_hydrogens": 2, "quench_ps": 15.3, "structure_from_learned_potential": {"lattice_angstrom": [[11.0, 0.0, 0.0], [-5.5, 9.526, 0.0], [0.0, 0.0, 26.994]], "sites_fractional": [["Mo", 0.1678, 0.679, 0.0546], ["S", 0.8345, 0.3466, 0.9965], ["S", 0.8337, 0.3457, 0.1115], ["Mo", 0.335, 0.0137, 0.0547], ["S", 0.0006, 0.6796, 0.9976], ["S", 0.0011, 0.6785, 0.1124], ["Mo", 0.1696, 0.181, 0.0549], ["S", 0.8359, 0.8482, 0.9988], ["S", 0.8349, 0.8472, 0.1133], ["Mo", 0.3349, 0.5125, 0.0548], ["S", 0.0019, 0.1791, 0.997], ["S", 0.0037, 0.1822, 0.1121], ["Mo", 0.5014, 0.8457, 0.0546], ["S", 0.169, 0.5135, 0.9965], ["S", 0.168, 0.5129, 0.1121], ["Mo", 0.5018, 0.3468, 0.0548], ["S", 0.1681, 0.0142, 0.9978], ["S", 0.1692, 0.0145, 0.1128], ["Mo", 0.6682, 0.6794, 0.0554], ["S", 0.3354, 0.3466, 0.9972], ["S", 0.3359, 0.3474, 0.1125], ["Mo", 0.8352, 0.0141, 0.0554], ["S", 0.5016, 0.6782, 0.9977], ["S", 0.5008, 0.6793, 0.1127], ["Mo", 0.668, 0.1798, 0.0541], ["S", 0.3346, 0.8465, 0.9972], ["S", 0.3346, 0.8462, 0.1122], ["Mo", 0.8339, 0.5121, 0.0547], ["S", 0.5011, 0.1802, 0.9969], ["S", 0.5023, 0.1803, 0.1121], ["Mo", 0.002, 0.8468, 0.0555], ["S", 0.6683, 0.5136, 0.9973], ["S", 0.6682, 0.5124, 0.1127], ["Mo", 0.0014, 0.3465, 0.0542], ["S", 0.669, 0.0129, 0.997], ["S", 0.6664, 0.0136, 0.1119], ["O", 0.3422, 0.4064, 0.7191], ["P", 0.6161, 0.664, 0.3684], ["O", 0.9225, 0.7538, 0.7311], ["O", 0.3926, 0.1278, 0.4374], ["O", 0.5998, 0.2873, 0.7616], ["O", 0.3501, 0.1837, 0.7748], ["O", 0.09, 0.0143, 0.7718], ["O", 0.8198, 0.6988, 0.5582], ["P", 0.3213, 0.4554, 0.4749], ["P", 0.1909, 0.3451, 0.7445], ["O", 0.5744, 0.4797, 0.7977], ["P", 0.9478, 0.0927, 0.7082], ["P", 0.9409, 0.657, 0.7707], ["O", 0.1196, 0.59, 0.5443], ["N", 0.6354, 0.9997, 0.5491], ["O", 0.6738, 0.0458, 0.2735], ["O", 0.0444, 0.3448, 0.5763], ["O", 0.5907, 0.356, 0.4713], ["O", 0.3038, 0.8511, 0.5304], ["O", 0.8639, 0.978, 0.8641], ["P", 0.5808, 0.8876, 0.3776], ["O", 0.8983, 0.3607, 0.6853], ["O", 0.7914, 0.6624, 0.2524], ["O", 0.3783, 0.4045, 0.5186], ["P", 0.724, 0.9636, 0.2399], ["P", 0.0936, 0.7346, 0.4311], ["O", 0.8405, 0.4045, 0.5009], ["P", 0.1573, 0.7457, 0.5353], ["O", 0.6943, 0.7416, 0.8196], ["O", 0.4656, 0.0328, 0.7965], ["O", 0.7959, 0.5338, 0.3555], ["O", 0.964, 0.7094, 0.8208], ["O", 0.0091, 0.2852, 0.4014], ["N", 0.5714, 0.299, 0.3736], ["O", 0.0469, 0.6193, 0.7466], ["O", 0.7661, 0.2186, 0.6069], ["O", 0.5153, 0.9715, 0.3704], ["P", 0.4723, 0.5595, 0.7116], ["N", 0.7869, 0.7615, 0.3546], ["P", 0.3967, 0.4578, 0.577], ["O", 0.2983, 0.7204, 0.7418], ["P", 0.5455, 0.2449, 0.4262], ["P", 0.8998, 0.697, 0.3549], ["O", 0.1042, 0.2227, 0.7062], ["O", 0.438, 0.0972, 0.7071], ["P", 0.5509, 0.6041, 0.8148], ["P", 0.6833, 0.7098, 0.5648], ["P", 0.6391, 0.422, 0.3353], ["O", 0.8241, 0.9329, 0.2812], ["P", 0.0045, 0.3737, 0.26], ["O", 0.243, 0.0818, 0.3628], ["O", 0.1959, 0.2751, 0.7934], ["O", 0.644, 0.1902, 0.4494], ["O", 0.6716, 0.1255, 0.691], ["O", 0.6062, 0.2171, 0.5417], ["P", 0.3395, 0.733, 0.6861], ["O", 0.0273, 0.5223, 0.2836], ["O", 0.2991, 0.7166, 0.293], ["O", 0.7535, 0.9759, 0.3673], ["P", 0.7577, 0.8331, 0.8729], ["N", 0.9626, 0.2657, 0.3047], ["O", 0.0673, 0.8579, 0.9024], ["O", 0.5617, 0.5171, 0.347], ["P", 0.1467, 0.113, 0.3266], ["O", 0.9925, 0.012, 0.3535], ["O", 0.0159, 0.7668, 0.3206], ["O", 0.6166, 0.8306, 0.2202], ["O", 0.7968, 0.5158, 0.7617], ["O", 0.1823, 0.486, 0.3438], ["O", 0.4906, 0.6305, 0.7644], ["P", 0.5759, 0.7339, 0.4654], ["O", 0.7303, 0.8513, 0.594], ["O", 0.7129, 0.3891, 0.8471], ["O", 0.8661, 0.0717, 0.7525], ["O", 0.6202, 0.8121, 0.8983], ["O", 0.18, 0.4402, 0.4939], ["O", 0.868, 0.5256, 0.6056], ["O", 0.9135, 0.763, 0.642], ["N", 0.1449, 0.4541, 0.7474], ["O", 0.1356, 0.0621, 0.4502], ["O", 0.5941, 0.5613, 0.6906], ["O", 0.2383, 0.7023, 0.647], ["O", 0.3065, 0.5393, 0.5732], ["P", 0.4592, 0.1375, 0.7661], ["O", 0.3315, 0.4052, 0.4265], ["P", 0.6934, 0.3032, 0.4955], ["O", 0.128, 0.6317, 0.4136], ["O", 0.1822, 0.6183, 0.8251], ["N", 0.556, 0.5748, 0.5806], ["P", 0.5147, 0.0439, 0.6729], ["O", 0.2128, 0.8902, 0.4179], ["P", 0.1917, 0.5711, 0.2943], ["O", 0.4212, 0.6301, 0.478], ["P", 0.7511, 0.9572, 0.5457], ["O", 0.2156, 0.1154, 0.8569], ["N", 0.4967, 0.0644, 0.6172], ["O", 0.3402, 0.3419, 0.6114], ["P", 0.1668, 0.5934, 0.7722], ["O", 0.9569, 0.9667, 0.6843], ["O", 0.1565, 0.9049, 0.6833], ["N", 0.532, 0.7369, 0.3541], ["O", 0.178, 0.2611, 0.342], ["P", 0.196, 0.124, 0.8037], ["O", 0.9206, 0.3238, 0.2144], ["O", 0.0631, 0.7349, 0.4882], ["P", 0.6215, 0.1126, 0.5796], ["O", 0.177, 0.4576, 0.2524], ["P", 0.6767, 0.4159, 0.7985], ["O", 0.9503, 0.723, 0.4115], ["O", 0.152, 0.0796, 0.2754], ["O", 0.0687, 0.7697, 0.5761], ["O", 0.4542, 0.5677, 0.8564], ["O", 0.6314, 0.3883, 0.2832], ["O", 0.8964, 0.0478, 0.5316], ["P", 0.0084, 0.8566, 0.6878], ["O", 0.8018, 0.7371, 0.9003], ["P", 0.1512, 0.4669, 0.5512], ["N", 0.6751, 0.7911, 0.5127], ["P", 0.0671, 0.321, 0.3518], ["O", 0.4176, 0.644, 0.6798], ["O", 0.8411, 0.066, 0.2051], ["P", 0.9149, 0.6721, 0.5981], ["O", 0.4719, 0.8892, 0.6872], ["P", 0.8398, 0.9258, 0.3362], ["P", 0.2326, 0.0429, 0.4197], ["O", 0.5896, 0.8637, 0.4385], ["O", 0.6234, 0.6529, 0.4287], ["P", 0.817, 0.2255, 0.6623], ["O", 0.8836, 0.1266, 0.6595], ["H", 0.7516, 0.1317, 0.2877], ["H", 0.8898, 0.699, 0.2461], ["H", 0.7461, 0.5646, 0.2432], ["H", 0.8706, 0.1697, 0.2075], ["H", 0.0793, 0.8036, 0.8765], ["H", 0.9108, 0.785, 0.9007], ["H", 0.1098, 0.9528, 0.888], ["H", 0.5374, 0.7196, 0.8912]]}, "structure_after_r2scan": {"lattice_angstrom": [[11.0, 0.0, 0.0], [-5.5, 9.526, 0.0], [0.0, 0.0, 26.994]], "sites_fractional": [["Mo", 0.143, 0.7015, 0.0571], ["S", 0.809, 0.3687, 0.9988], ["S", 0.8089, 0.3679, 0.1144], ["Mo", 0.3095, 0.0347, 0.0568], ["S", 0.9753, 0.7002, 0.9999], ["S", 0.976, 0.7012, 0.1152], ["Mo", 0.1437, 0.2019, 0.0567], ["S", 0.8103, 0.8701, 0.0001], ["S", 0.8095, 0.8677, 0.1147], ["Mo", 0.3093, 0.5345, 0.0568], ["S", 0.9762, 0.2017, 0.9989], ["S", 0.9783, 0.204, 0.1138], ["Mo", 0.4759, 0.868, 0.0568], ["S", 0.1431, 0.5356, 0.9988], ["S", 0.1428, 0.5346, 0.1148], ["Mo", 0.4761, 0.3682, 0.0569], ["S", 0.1429, 0.0352, 0.9991], ["S", 0.1435, 0.0354, 0.1148], ["Mo", 0.6427, 0.7014, 0.057], ["S", 0.3099, 0.3683, 0.9988], ["S", 0.3096, 0.3683, 0.1147], ["Mo", 0.8096, 0.0357, 0.0573], ["S", 0.4759, 0.701, 0.999], ["S", 0.4756, 0.7011, 0.1147], ["Mo", 0.6425, 0.2016, 0.0566], ["S", 0.3092, 0.8678, 0.9989], ["S", 0.3098, 0.8683, 0.1148], ["Mo", 0.8088, 0.5345, 0.0572], ["S", 0.4758, 0.2015, 0.9988], ["S", 0.4761, 0.2014, 0.1146], ["Mo", 0.9767, 0.8684, 0.0572], ["S", 0.6426, 0.5347, 0.9991], ["S", 0.6423, 0.5347, 0.115], ["Mo", 0.9762, 0.3691, 0.0565], ["S", 0.6431, 0.0349, 0.999], ["S", 0.6417, 0.0351, 0.1146], ["O", 0.3434, 0.4029, 0.7179], ["P", 0.6268, 0.6591, 0.3666], ["O", 0.9219, 0.7482, 0.7302], ["O", 0.4092, 0.1148, 0.4354], ["O", 0.5979, 0.2782, 0.7621], ["O", 0.3439, 0.1748, 0.7654], ["O", 0.0854, 0.0115, 0.7638], ["O", 0.8289, 0.6876, 0.5576], ["P", 0.3333, 0.4411, 0.4782], ["P", 0.1909, 0.3399, 0.7419], ["O", 0.553, 0.4535, 0.8012], ["P", 0.9543, 0.085, 0.7047], ["P", 0.9329, 0.648, 0.771], ["O", 0.1346, 0.5864, 0.54], ["N", 0.6515, 0.994, 0.5444], ["O", 0.683, 0.0477, 0.2772], ["O", 0.0536, 0.3448, 0.5784], ["O", 0.6018, 0.3486, 0.4694], ["O", 0.3155, 0.8487, 0.5302], ["O", 0.8807, 0.9635, 0.848], ["P", 0.5904, 0.882, 0.3782], ["O", 0.9022, 0.3501, 0.6818], ["O", 0.8001, 0.6603, 0.2588], ["O", 0.3937, 0.3989, 0.5233], ["P", 0.7218, 0.9566, 0.2434], ["P", 0.1034, 0.7276, 0.4311], ["O", 0.8513, 0.3992, 0.5007], ["P", 0.1691, 0.7427, 0.5347], ["O", 0.6951, 0.7116, 0.8207], ["O", 0.4504, 0.0156, 0.7873], ["O", 0.8049, 0.5285, 0.3532], ["O", 0.9675, 0.7065, 0.8201], ["O", 0.0197, 0.2874, 0.403], ["N", 0.5795, 0.2968, 0.3719], ["O", 0.0291, 0.598, 0.7457], ["O", 0.773, 0.2101, 0.6032], ["O", 0.5245, 0.9657, 0.3717], ["P", 0.4728, 0.5584, 0.7168], ["N", 0.7986, 0.7579, 0.3554], ["P", 0.4102, 0.4586, 0.5807], ["O", 0.2831, 0.715, 0.7397], ["P", 0.5581, 0.2387, 0.4237], ["P", 0.9104, 0.6913, 0.3535], ["O", 0.1078, 0.2193, 0.7021], ["O", 0.4505, 0.1061, 0.6996], ["P", 0.5435, 0.5862, 0.8207], ["P", 0.6984, 0.708, 0.5642], ["P", 0.6485, 0.4172, 0.3324], ["O", 0.8379, 0.9385, 0.2842], ["P", 0.0095, 0.3679, 0.2604], ["O", 0.2541, 0.0833, 0.3649], ["O", 0.1922, 0.2661, 0.7903], ["O", 0.6626, 0.1897, 0.4457], ["O", 0.6767, 0.1135, 0.6868], ["O", 0.614, 0.2048, 0.5377], ["P", 0.3368, 0.7277, 0.6859], ["O", 0.033, 0.5171, 0.2842], ["O", 0.305, 0.7124, 0.2932], ["O", 0.7633, 0.9701, 0.3709], ["P", 0.7754, 0.8298, 0.8681], ["N", 0.971, 0.263, 0.3064], ["O", 0.0846, 0.8554, 0.9035], ["O", 0.5728, 0.5138, 0.3444], ["P", 0.1554, 0.1121, 0.329], ["O", 0.0029, 0.0085, 0.3572], ["O", 0.031, 0.767, 0.3216], ["O", 0.6109, 0.8162, 0.2324], ["O", 0.7819, 0.5161, 0.7626], ["O", 0.1917, 0.4844, 0.344], ["O", 0.4763, 0.6138, 0.7709], ["P", 0.5837, 0.7223, 0.4645], ["O", 0.7538, 0.8548, 0.5904], ["O", 0.716, 0.3842, 0.8469], ["O", 0.8654, 0.0651, 0.7467], ["O", 0.6466, 0.8309, 0.8921], ["O", 0.1917, 0.4258, 0.4963], ["O", 0.8821, 0.5177, 0.6041], ["O", 0.9216, 0.7532, 0.6413], ["N", 0.1436, 0.4478, 0.7444], ["O", 0.1564, 0.0555, 0.4548], ["O", 0.5993, 0.568, 0.6967], ["O", 0.2457, 0.695, 0.6432], ["O", 0.3169, 0.5362, 0.5746], ["P", 0.4556, 0.131, 0.7601], ["O", 0.344, 0.3855, 0.4309], ["P", 0.7055, 0.297, 0.4931], ["O", 0.1423, 0.6249, 0.4171], ["O", 0.1745, 0.6078, 0.8229], ["N", 0.5673, 0.582, 0.5834], ["P", 0.5196, 0.0377, 0.6693], ["O", 0.2197, 0.8818, 0.4151], ["P", 0.1976, 0.5668, 0.2938], ["O", 0.4315, 0.6164, 0.4794], ["P", 0.7685, 0.9539, 0.541], ["O", 0.2196, 0.1004, 0.849], ["N", 0.5047, 0.0485, 0.6125], ["O", 0.3569, 0.3455, 0.6162], ["P", 0.1564, 0.5828, 0.7702], ["O", 0.9649, 0.9604, 0.6797], ["O", 0.1611, 0.8917, 0.6838], ["N", 0.5444, 0.7339, 0.3532], ["O", 0.1866, 0.2596, 0.3447], ["P", 0.1939, 0.1151, 0.7972], ["O", 0.9212, 0.3127, 0.2163], ["O", 0.0748, 0.7356, 0.488], ["P", 0.6314, 0.1021, 0.5759], ["O", 0.1817, 0.4526, 0.2524], ["P", 0.6683, 0.4064, 0.7999], ["O", 0.9579, 0.7083, 0.411], ["O", 0.1592, 0.0782, 0.2779], ["O", 0.0797, 0.763, 0.5758], ["O", 0.4549, 0.5588, 0.8637], ["O", 0.6387, 0.3806, 0.2807], ["O", 0.9113, 0.043, 0.5241], ["P", 0.0143, 0.8497, 0.6883], ["O", 0.8198, 0.7451, 0.9014], ["P", 0.1623, 0.4628, 0.5522], ["N", 0.6885, 0.7815, 0.5103], ["P", 0.0762, 0.3208, 0.3531], ["O", 0.4202, 0.6439, 0.6844], ["O", 0.8313, 0.0473, 0.2049], ["P", 0.9263, 0.6641, 0.598], ["O", 0.4667, 0.8854, 0.6881], ["P", 0.8513, 0.9241, 0.3384], ["P", 0.2464, 0.0366, 0.4206], ["O", 0.5907, 0.8506, 0.4391], ["O", 0.6282, 0.6408, 0.4269], ["P", 0.8229, 0.2145, 0.6589], ["O", 0.89, 0.1171, 0.6547], ["H", 0.7647, 0.137, 0.2874], ["H", 0.8855, 0.7146, 0.2402], ["H", 0.7422, 0.579, 0.2387], ["H", 0.8697, 0.1518, 0.2067], ["H", 0.0972, 0.7947, 0.8807], ["H", 0.9287, 0.7895, 0.9023], ["H", 0.1275, 0.9461, 0.8864], ["H", 0.5666, 0.739, 0.9001]]}, "definitions": "The barrier for holes is the channel's valence edge less the insulator's, and that for electrons is the insulator's conduction edge less the channel's. By our own rule, the glass's valence edge passes over one filled level for every 20 anions, which in oxides usually puts it 0.2 to 0.7 eV under the highest, and with nitrogen can put it further. Its conduction edge passes over up to as many empty levels that are spread over fewer than ten atoms.", "notes_on_the_results": {"why_null": "Most of this design's stacks have no gap, so charge can cross their interfaces and pin the line-up. The mean barriers are left null, as are those of each stack with no gap."}, "run_times": ["r²SCAN and HSE06 on the channel in our DFT code, 2 runs (3 to 12 atoms): 8 to 30 s each on 16 vCPUs (AMD EPYC, Intel Xeon).", "melt, quench and vibrations of the glass with PET-MAD, 6 runs (115 atoms): 1,892 to 2,780 s each on 4 vCPUs (AMD EPYC).", "r²SCAN relaxation of the glass in our DFT code, 4 runs (115 atoms): 360 to 850 s each on 16 vCPUs (AMD EPYC, Intel Xeon).", "levels of the glass in our DFT code, once with HSE06 and twice with dielectric-dependent PBE0, 4 runs (115 atoms): 270 to 405 s each on 16 vCPUs (AMD EPYC).", "r²SCAN relaxation of the glass in our DFT code, with no result, 2 runs: 661 to 1,967 s each on 16 vCPUs (AMD EPYC).", "melt and quench of the film with PET-MAD, 16 runs (137 atoms): 954 to 2,561 s each on 4 vCPUs (AMD EPYC, Intel Xeon).", "relaxation of the sheet on the film with PET-MAD and D3, 16 runs (173 atoms): 569 to 816 s each on 4 vCPUs (AMD EPYC).", "r²SCAN+rVV10 relaxation of the stack in our DFT code, 16 runs (173 atoms): 70 to 200 s each on 16 vCPUs (AMD EPYC, Intel Xeon)."]}